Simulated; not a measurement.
{"formula": "LuAlO3", "space_group": "Cmcm", "property": "Bader charges", "method": {"name": "r²SCAN, with Bader's analysis of the density", "program": "our DFT code", "known_error": "In our tests on over 100 crystals, our DFT code's and VASP's mean charges of an element differed by 0.01 e in the median, and by about 0.3 e at most, in perchlorates, where our DFT code's match a calculation with all the electrons."}, "notes": ["Sites are numbered by element in the order of the structure's list, and are given only where an element's atoms differ by 0.05 e or more.", "A Bader charge is not an oxidation state: in a salt it's usually smaller, and in an alloy it also counts how the atoms share the space.", "Our own script averages the atoms' charges, and gives any maximum of the density on a bond between two like atoms of a non-metal or metalloid to those atoms.", "The remaining notes are on the crystal's structure and ground state.", "The gap in r²SCAN is typically 20 to 30% too narrow, by our tests."], "caution": "The crystal's structure or ground state is in some doubt; see the notes after the results.", "structure": {"cell": {"a": 11.059, "b": 6.355, "c": 10.317}, "sites": [["Lu", "4a", 0, 0, 0], ["Lu", "8e", 0.3323, 0, 0], ["Al", "4c", 0, 0.3804, 0.25], ["Al", "8g", 0.1397, 0.8063, 0.25], ["O", "4c", 0, 0.9461, 0.25], ["O", "8f", 0, 0.3169, 0.0831], ["O", "8g", 0.1361, 0.5272, 0.25], ["O", "16h", 0.1758, 0.1574, 0.5875]], "relaxed_in": "r²SCAN", "starting_structure": "a calculated one from the Materials Project"}, "values": {"mean_charges_e": {"Lu": 2.26, "Al": 2.56, "O": -1.61}, "charges_of_unlike_sites_e": {"O1": -1.68, "O2": -1.57, "O3": -1.68, "O4": -1.57}, "mean_basin_volumes_Å3": {"Lu": 11.8, "Al": 3.7, "O": 15.0}}, "ground_state": {"method": "r²SCAN", "program": "our DFT code", "energy_above_hull_meV_per_atom": 112, "magnetic_order": "none"}, "notes_on_the_results": {"notes": ["The remaining notes are on the crystal's structure and ground state.", "Started from a learned potential's guess instead, DFT relaxes the crystal into another form, with space group P6_3/mmc and 11.29 Å³ per atom, which is 29 meV per atom lower.", "Another structure of this formula, one from the Materials Project in space group Pnma, lies 104 meV per atom below the crystal."]}, "run_times": {"this_property": ["Our DFT code, r²SCAN single point with Bader charges (30 atoms, 108 k-points): 26 s on 16 vCPUs (Intel Xeon)."]}}